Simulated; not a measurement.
{"material": "amorphous SiO₂/largely crystalline HfO₂ with an oxide layer of 75% Ca and 25% Mg", "family": "dipole layers between amorphous silica and largely crystalline hafnia", "design": {"dopant": "Ca", "codopant": "Mg", "share": 25}, "added_cations_1e14_per_cm2": {"Ca": 5.44, "Mg": 1.81}, "method": "Learned potentials made this structure. NEP89 quenched the two films, and PET-MAD relaxed them, and then, with every mass set to 25 u, melted the middle of the stack at 5000 K, held it at 3200 K for 4.5 ps, cooled it to 1400 K in 9 ps and then to 100 K, and relaxed it. r²SCAN at 500 eV (PAW, Γ point, dipole correction) then relaxed it for up to 12 steps, towards 0.12 eV/Å. Atoms tagged 0 stayed where the potentials put them, and those tagged 2 moved as one body. The undoped stacks' and crystalline oxides' values were calculated beforehand in the DFT code, with the same PAW files. A threshold shift is the vacuum step of a blank, which is the same stack with a layer of HfO₂, less this stack's.", "check_against_measurements": "This method missed its check: for six elements, differences between mean shifts were 0.32 V off, where 0.25 was allowed and predicting no change gives 0.44. That supports a large change's direction, and not its size. The other quantities are unchecked. No measured shift was compared for Ca.", "limits": "There is no silicon channel, gate metal or fixed charge, and the layer was put at the interface by hand. The potentials have no explicit long-range electrostatics. PET-MAD's energies favour large dipoles more than r²SCAN's do, so it probably exaggerates differences between layers. The slab's free faces can set its gap. The melt's height is fixed by an assumed volume for each oxide, which the added thickness mostly repeats.", "note": "This is one small glass. Its step scatters from glass to glass by 0.6 to 1.2 V, depending on the layer, so only the mean of many is a prediction. A state's shares are as the DFT code divides it among the atoms, and another division would give other shares.", "zero_of_the_shifts": "The blank only adds HfO₂ to HfO₂, which should shift nothing, yet its vacuum step lies 0.26 ± 0.05 V from that of the stack with no layer, for an unknown cause. So the zero of these shifts is unsure by about that much, and those from the blank were mostly more negative than the measured ones.", "threshold_shift_of_all_cells_V": {"mean": -0.756, "standard_error": 0.079, "cells": 127, "mean_from_the_stack_with_no_layer": -0.495}, "r2SCAN": {"vacuum_step_hafnia_less_silica_eV": -1.086, "slab_gap_eV": 4.062, "highest_filled_state_shares": {"O": 0.95, "Si": 0.03, "Hf": 0.01, "Ca": 0.01, "Mg": 0.0}, "lowest_empty_state_shares": {"O": 0.4, "Si": 0.0, "Hf": 0.6, "Ca": 0.0, "Mg": 0.0}, "threshold_shift_V": -0.203, "largest_force_left_eV_per_angstrom": 0.045, "dopants": {"Ca": {"effective_coordination_number": 5.2, "oxygen_bond_angstrom": 2.368, "share_of_its_oxygens_on_Si": 0.73, "share_of_its_oxygens_on_Hf": 0.5}, "Mg": {"effective_coordination_number": 4.26, "oxygen_bond_angstrom": 1.969, "share_of_its_oxygens_on_Si": 0.89, "share_of_its_oxygens_on_Hf": 0.44}}, "Si_O_Si_bridges": 37, "oxygens_on_one_Si": 22, "O_O_bonds": 0}, "structure_from_the_learned_potentials": {"cell_angstrom": [10.5, 10.5, 28.0], "elements": "O O O Si O Si Si Si Si O O O Si O O Si O O Si O Si O O Si O Si O Si O Si O O O O O Si O O Si O Si O O O O O O Si O O O O O O O Si O Si Si Si Si O Si O O O O O Si O O O O Hf O Hf Hf O O O O O O O O O Hf Hf O O O Hf O Hf O O O O Hf O Hf O O O Hf O Hf Hf O O O O Hf Hf Hf O Hf Hf O Hf O O O Hf Hf Hf O O O Hf O Hf O O O O O O O O Hf O O O O Ca O O O Ca Mg O O O Ca Ca Ca Ca Mg O", "tags": "1010011110010111110000110000100011111101010100100001000111101011010101002212212212222111212111222221221121112122122111121111221212211121211112221111111111111111", "positions_angstrom": [[2.714, 4.842, 10.1], [8.64, 5.703, 7.327], [2.312, 9.88, 9.027], [5.654, 4.928, 6.517], [6.681, 10.021, 8.627], [6.004, 1.114, 8.978], [3.126, 2.009, 14.65], [2.455, 4.435, 11.68], [1.516, 4.688, 9.027], [6.353, 4.644, 7.964], [8.553, 8.902, 7.209], [4.033, 3.436, 17.847], [1.719, 0.686, 8.308], [8.691, 10.431, 12.576], [9.354, 2.558, 11.18], [9.792, 9.957, 11.392], [4.786, 0.969, 9.948], [0.428, 0.643, 11.332], [2.967, 1.622, 5.739], [2.766, 3.223, 5.428], [8.082, 9.222, 8.706], [2.188, 3.916, 7.797], [7.33, 7.886, 9.345], [0.455, 2.348, 10.703], [8.873, 7.211, 5.18], [7.969, 4.474, 8.174], [9.904, 9.843, 5.168], [2.728, 4.519, 6.382], [9.067, 9.867, 9.833], [0.227, 0.651, 5.709], [0.451, 7.987, 6.549], [4.494, 1.259, 5.246], [6.791, 3.246, 11.763], [10.272, 8.441, 11.712], [8.18, 4.392, 9.771], [3.001, 8.374, 9.121], [1.373, 1.762, 9.435], [3.93, 4.173, 12.334], [8.563, 2.838, 5.786], [2.523, 8.013, 13.634], [8.208, 5.837, 5.756], [7.3, 1.889, 9.587], [2.876, 1.287, 7.333], [5.96, 9.006, 11.342], [8.455, 3.114, 7.4], [5.592, 3.574, 5.652], [3.743, 1.088, 15.888], [9.53, 8.482, 5.995], [0.432, 0.506, 7.325], [6.58, 5.996, 5.709], [1.726, 0.815, 5.047], [9.059, 4.493, 14.807], [4.114, 5.325, 6.643], [0.811, 6.047, 8.336], [7.326, 1.817, 5.371], [8.028, 5.416, 14.051], [5.217, 7.896, 14.154], [5.96, 8.706, 9.824], [3.658, 7.646, 14.634], [1.43, 6.865, 7.084], [8.033, 0.411, 14.052], [1.761, 5.754, 5.933], [7.886, 2.972, 10.633], [0.304, 3.946, 9.81], [8.563, 4.352, 5.1], [2.505, 7.79, 10.475], [5.712, 1.647, 7.484], [4.632, 8.45, 9.016], [5.797, 2.002, 5.914], [6.461, 4.731, 14.24], [2.737, 7.598, 7.714], [9.898, 2.016, 5.405], [8.182, 3.038, 21.14], [9.656, 10.037, 22.524], [4.331, 8.542, 18.792], [9.658, 3.038, 22.524], [1.819, 8.287, 21.421], [9.257, 7.022, 17.515], [0.452, 4.786, 22.892], [2.932, 6.537, 21.137], [1.598, 1.404, 19.29], [5.653, 6.539, 20.943], [8.511, 1.289, 22.953], [3.26, 4.788, 22.951], [8.18, 6.541, 21.141], [1.629, 1.674, 14.351], [5.73, 2.902, 18.751], [2.755, 8.066, 17.64], [0.451, 8.288, 22.895], [6.48, 4.825, 19.148], [5.652, 10.038, 20.944], [5.771, 9.996, 18.847], [3.899, 6.189, 17.978], [0.233, 6.318, 18.765], [0.405, 3.037, 20.936], [5.7, 1.287, 22.9], [2.934, 3.038, 21.136], [8.511, 8.29, 22.953], [4.406, 3.036, 22.527], [7.637, 9.43, 14.697], [7.069, 1.289, 21.428], [3.258, 1.288, 22.95], [3.763, 6.127, 15.313], [3.589, 8.652, 15.951], [7.071, 4.788, 21.427], [9.327, 9.751, 17.455], [5.618, 6.697, 18.824], [0.338, 10.162, 18.785], [0.403, 10.036, 20.938], [1.546, 4.757, 19.299], [0.403, 6.538, 20.938], [8.512, 4.79, 22.952], [8.029, 8.282, 16.569], [7.067, 8.289, 21.43], [1.821, 4.786, 21.421], [1.601, 3.138, 17.114], [2.959, 4.794, 16.749], [2.887, 1.533, 17.646], [6.888, 2.733, 17.182], [4.403, 10.037, 22.528], [1.94, 10.101, 17.558], [4.12, 1.625, 13.371], [1.534, 6.396, 17.145], [5.481, 3.202, 13.21], [1.82, 1.288, 21.421], [9.656, 6.538, 22.524], [1.242, 8.218, 19.196], [5.7, 4.787, 22.897], [9.518, 2.868, 17.103], [4.404, 6.536, 22.527], [5.655, 3.037, 20.943], [8.33, 1.249, 17.338], [9.513, 4.737, 18.92], [7.812, 6.81, 14.941], [3.258, 8.288, 22.949], [8.912, 1.098, 15.235], [0.451, 1.288, 22.892], [6.969, 1.206, 19.278], [9.623, 1.292, 18.961], [6.714, 10.012, 17.067], [0.214, 3.124, 18.762], [2.931, 10.038, 21.137], [8.18, 10.039, 21.14], [5.699, 8.288, 22.902], [8.244, 5.929, 12.545], [8.209, 4.767, 17.076], [6.893, 8.301, 19.329], [6.686, 1.316, 13.864], [1.369, 5.533, 12.187], [5.311, 10.18, 15.011], [1.594, 7.549, 12.102], [3.516, 3.546, 15.096], [4.475, 1.086, 18.742], [6.48, 6.946, 17.035], [3.058, 0.846, 11.362], [7.266, 8.076, 12.881], [9.816, 5.832, 11.045], [10.432, 2.781, 15.055], [5.783, 6.334, 15.257], [1.685, 2.914, 11.695]]}, "structure_after_r2SCAN": {"cell_angstrom": [10.5, 10.5, 28.0], "elements": "O O O Si O Si Si Si Si O O O Si O O Si O O Si O Si O O Si O Si O Si O Si O O O O O Si O O Si O Si O O O O O O Si O O O O O O O Si O Si Si Si Si O Si O O O O O Si O O O O Hf O Hf Hf O O O O O O O O O Hf Hf O O O Hf O Hf O O O O Hf O Hf O O O Hf O Hf Hf O O O O Hf Hf Hf O Hf Hf O Hf O O O Hf Hf Hf O O O Hf O Hf O O O O O O O O Hf O O O O Ca O O O Ca Mg O O O Ca Ca Ca Ca Mg O", "tags": "1010011110010111110000110000100011111101010100100001000111101011010101002212212212222111212111222221221121112122122111121111221212211121211112221111111111111111", "positions_angstrom": [[2.696, 4.852, 10.086], [8.64, 5.703, 7.327], [2.315, 9.882, 9.028], [5.654, 4.928, 6.517], [6.681, 10.021, 8.627], [6.003, 1.125, 8.975], [3.118, 1.907, 14.467], [2.447, 4.436, 11.662], [1.509, 4.686, 9.015], [6.353, 4.644, 7.964], [8.553, 8.902, 7.209], [3.964, 3.32, 17.648], [1.719, 0.686, 8.308], [8.65, 10.427, 12.441], [9.348, 2.566, 11.179], [9.788, 9.953, 11.325], [4.776, 0.951, 9.922], [0.416, 0.643, 11.295], [2.967, 1.622, 5.739], [2.766, 3.223, 5.428], [8.082, 9.222, 8.706], [2.188, 3.916, 7.797], [7.33, 7.911, 9.391], [0.444, 2.356, 10.688], [8.873, 7.211, 5.18], [7.969, 4.474, 8.174], [9.904, 9.843, 5.168], [2.728, 4.519, 6.382], [9.104, 9.885, 9.766], [0.227, 0.651, 5.709], [0.451, 7.987, 6.549], [4.494, 1.259, 5.246], [6.776, 3.259, 11.733], [10.242, 8.43, 11.645], [8.184, 4.393, 9.764], [2.998, 8.372, 9.114], [1.383, 1.763, 9.431], [3.928, 4.16, 12.279], [8.563, 2.838, 5.786], [2.523, 8.099, 13.522], [8.208, 5.837, 5.756], [7.305, 1.889, 9.578], [2.876, 1.287, 7.333], [5.942, 9.091, 11.325], [8.455, 3.114, 7.4], [5.592, 3.574, 5.652], [3.699, 0.957, 15.692], [9.53, 8.482, 5.995], [0.432, 0.506, 7.325], [6.58, 5.996, 5.709], [1.726, 0.815, 5.047], [9.102, 4.467, 14.658], [4.114, 5.325, 6.643], [0.811, 6.047, 8.336], [7.326, 1.817, 5.371], [8.036, 5.36, 13.916], [5.21, 7.792, 13.954], [5.95, 8.762, 9.813], [3.658, 7.581, 14.458], [1.43, 6.865, 7.084], [7.985, 0.358, 13.91], [1.761, 5.754, 5.933], [7.88, 2.978, 10.625], [0.291, 3.929, 9.773], [8.563, 4.352, 5.1], [2.474, 7.771, 10.446], [5.712, 1.647, 7.484], [4.627, 8.452, 9.018], [5.797, 2.002, 5.914], [6.494, 4.655, 14.169], [2.737, 7.598, 7.714], [9.898, 2.016, 5.405], [8.113, 2.919, 20.913], [9.587, 9.918, 22.297], [4.27, 8.404, 18.614], [9.589, 2.918, 22.297], [1.75, 8.168, 21.194], [9.212, 6.929, 17.326], [0.383, 4.666, 22.665], [2.863, 6.418, 20.91], [1.547, 1.291, 19.058], [5.584, 6.42, 20.716], [8.442, 1.169, 22.726], [3.19, 4.668, 22.724], [8.111, 6.421, 20.914], [1.615, 1.608, 14.172], [5.66, 2.778, 18.53], [2.714, 7.958, 17.432], [0.382, 8.169, 22.668], [6.42, 4.7, 18.921], [5.583, 9.918, 20.716], [5.697, 9.876, 18.629], [3.858, 6.064, 17.75], [0.184, 6.211, 18.543], [0.336, 2.917, 20.709], [5.631, 1.168, 22.673], [2.865, 2.918, 20.909], [8.442, 8.17, 22.726], [4.337, 2.917, 22.3], [7.583, 9.373, 14.518], [7.0, 1.169, 21.201], [3.189, 1.169, 22.723], [3.699, 6.042, 15.082], [3.659, 8.542, 15.812], [7.002, 4.669, 21.2], [9.28, 9.648, 17.25], [5.56, 6.579, 18.61], [0.296, 10.046, 18.558], [0.334, 9.917, 20.71], [1.505, 4.641, 19.058], [0.334, 6.419, 20.711], [8.443, 4.671, 22.725], [7.975, 8.188, 16.388], [6.998, 8.17, 21.203], [1.752, 4.666, 21.194], [1.543, 3.037, 16.869], [2.91, 4.692, 16.547], [2.831, 1.433, 17.427], [6.809, 2.607, 16.966], [4.334, 9.918, 22.3], [1.89, 9.98, 17.33], [4.106, 1.522, 13.196], [1.495, 6.297, 16.924], [5.452, 3.141, 13.166], [1.751, 1.169, 21.193], [9.587, 6.419, 22.297], [1.194, 8.105, 18.983], [5.631, 4.668, 22.67], [9.436, 2.777, 16.92], [4.334, 6.417, 22.3], [5.586, 2.917, 20.715], [8.271, 1.139, 17.163], [9.468, 4.633, 18.722], [7.813, 6.777, 14.759], [3.189, 8.168, 22.722], [8.884, 1.014, 15.083], [0.382, 1.169, 22.665], [6.912, 1.081, 19.054], [9.579, 1.18, 18.76], [6.654, 9.902, 16.863], [0.159, 3.016, 18.542], [2.862, 9.918, 20.91], [8.111, 9.919, 20.913], [5.63, 8.168, 22.675], [8.228, 5.858, 12.403], [8.13, 4.66, 16.906], [6.84, 8.19, 19.101], [6.649, 1.28, 13.747], [1.356, 5.532, 12.17], [5.265, 10.086, 14.778], [1.545, 7.546, 12.06], [3.597, 3.423, 14.916], [4.413, 0.966, 18.518], [6.437, 6.825, 16.837], [3.001, 0.805, 11.285], [7.283, 8.006, 12.718], [9.827, 5.832, 10.955], [10.397, 2.692, 14.884], [5.745, 6.253, 15.07], [1.663, 2.928, 11.674]]}, "run_times": ["melt and quench of 2 cells with the learned potential PET-MAD, 64 runs (160 atoms): 1,933 to 5,438 s each on 4 vCPUs (AMD EPYC, Intel Xeon).", "r²SCAN relaxation, 127 runs (160 atoms): 93 to 488 s each on 16 vCPUs (AMD EPYC, Intel Xeon).", "HSE06 single point, 4 runs (160 atoms): 426 to 916 s each on 16 vCPUs (AMD EPYC, Intel Xeon)."]}